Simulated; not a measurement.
{"formula": "YTaO4", "space_group": "C2/c", "property": "point defect", "of": {"defect": "N on O's site", "site": ["O", "8f", 0.2426, 0.4686, 0.2118]}, "method": {"name": "r²SCAN supercell at one k-point, searched from several starting structures in PBEsol, relaxed in VASP, given its energies by single points in our DFT code, corrected for its size, and set against HSE06's band edges", "program": "VASP 6.6.1 for the supercells' structures, with our DFT code for their energies, our DFT code for the band edges and the permittivity, and pydefect 0.10.1 for the correction", "known_error": "Twenty-four acceptors' levels were 0.26 eV from measured ones on average, and mostly too deep; formation energies were 0.5 eV off for Schottky and Frenkel pairs, nearly all in halides, and a like calculation of neutral oxygen vacancies was 0.8 eV off. All those tests but the oxygen vacancies' had VASP's energies for the supercells, and not our DFT code's. The cells weren't relaxed again in our DFT code, which would usually change the energies only slightly. A capture's relaxation and emission peak are more sensitive to that."}, "notes": ["No charge more positive than +3 was calculated, though it may reach one, so a level may be missing, and the formation energy too high. Only the nearest neighbours are listed, so longer bonds may be left out. In such a compound of Ta, HSE06's gap may be too wide as well as too narrow, and the levels' depths err with it. The edges' error also passes into the formation energies of charged states, and of those with a shallow or localised carrier.", "The remaining notes are on the crystal's structure and ground state.", "In a wide-gap oxide of Ti, V, Nb, Ta, Mo or W, the gap in r²SCAN is typically 0 to 15% below the measured edge of absorption, by our tests."], "caution": "Some of these results are doubtful; see the notes after them.", "structure": {"cell": {"a": 6.99, "b": 10.966, "c": 5.06, "beta": 130.65}, "sites": [["Y", "4e", 0, 0.1314, 0.25], ["Ta", "4e", 0, 0.6018, 0.25], ["O", "8f", 0.1575, 0.2903, 0.6607], ["O", "8f", 0.2426, 0.4686, 0.2118]], "relaxed_in": "r²SCAN", "starting_structure": "a calculated one from the Materials Project"}, "values": {"host_band_gap_eV": 5.71, "stable_charges": null, "transition_levels": [{"charges": "+3/+2", "above_valence_band_eV": null, "below_conduction_band_eV": null}, {"charges": "+2/+1", "above_valence_band_eV": null, "below_conduction_band_eV": null}, {"charges": "+1/0", "above_valence_band_eV": null, "below_conduction_band_eV": null}, {"charges": "0/-1", "above_valence_band_eV": 1.89, "below_conduction_band_eV": 3.82}], "formation_energy_with_fermi_level_at_valence_band_top_eV": {"+3": null, "+2": null, "+1": null, "0": 2.48, "-1": 4.38}, "formation_energy_with_fermi_level_in_mid_gap_eV": 1.52, "growth_for_these_energies": {"favours_the_defect": "most", "chemical_potentials_from_elements_at_0_K_eV": {"N": -1.03, "O": -3.96}, "in_equilibrium_with": ["N₂ gas at 1000 K and 1 bar", "solid Y₃TaO₇ from the Materials Project", "solid TaN from the Materials Project"]}, "unpaired_electrons": {"+3": null, "+2": null, "+1": 0, "0": 1, "-1": 0}, "capture_of_a_carrier": {"charge_before": 0, "captures": "electron", "zero_phonon_line_eV": 3.82, "relaxation_energy_eV": 1.21, "mean_phonon_energy_meV": 53, "huang_rhys_factor": null, "classical_barrier_to_nonradiative_capture_eV": null, "emission_peak_if_radiative_eV": 2.61, "emission_width_at_300_K_eV": 0.68}}, "ground_state": {"method": "r²SCAN", "program": "our DFT code", "energy_above_hull_meV_per_atom": 0, "magnetic_order": "none"}, "notes_on_the_results": {"notes": ["Charges from +3 to −1 were calculated, in a supercell of 60 atoms whose images lie 9.8 Å apart. There, at one mean-value k-point, away from Γ, VASP relaxed 15 defect structures with PBEsol, and then, with r²SCAN, the best at each charge that the defect held. A relaxation stops, often at its first step in the second functional, once it is predicted to gain under 4 meV more in the first or 8 meV in the second, and that gain is counted. One that runs out of steps may have up to 50 meV left. The size correction (after Kumagai and Oba) uses a static permittivity of 13 to 29 by axis. Of two sites it is on the one that is lowest at a charge of −1, by 0.37 eV in PBEsol. Its other charges were started only there, and on another site its levels may differ.", "Aligned by the mean electrostatic potential, HSE06's valence-band top lies 0.72 eV below r²SCAN's, and its conduction-band bottom 0.36 eV above r²SCAN's, whose gap is 4.63 eV with the supercell's settings. These values leave out spin–orbit coupling, which hardly changes the ground state's gap. Unless it is said below, a deep level stays put while those edges move, so its depth changes by that edge's shift.", "The formation energies and levels are from single points in our DFT code with r²SCAN, at the same k-point, on the structures that VASP relaxed: the perfect cell's and the defect's at charges of +3, +2, +1, 0 and −1. The elements' energies are our DFT code's too, as the chemical potentials are. The structures, the spins, the orbitals that decide which states count and the relaxation that follows a capture are VASP's. So are r²SCAN's own gap and band edges above, and the energy by which the perfect crystal traps a carrier, which therefore compares only roughly with the energies here.", "At a charge of −1, it has 2 Ta at 1.93 to 2.16 Å and 2 Y at 2.32 to 2.40 Å, where O had 2 Ta at 1.94 to 2.34 Å and 2 Y at 2.34 to 2.45 Å. At a charge of 0, with one unpaired electron and 62% of the atoms' spin on one N, it has 2 Ta at 2.00 to 2.30 Å and 2 Y at 2.43 to 2.51 Å, where O had 2 Ta at 1.94 to 2.34 Å and 2 Y at 2.34 to 2.45 Å. At a charge of +2, with one unpaired electron and 64% of the atoms' spin on one N, it has 1 O at 1.39 Å, 1 Ta at 2.10 Å and 1 Y at 2.40 Å, where O had 2 Ta at 1.94 to 2.34 Å and 2 Y at 2.34 to 2.45 Å (of which 1 Y is now 3.37 Å away and 1 Ta is now 3.09 Å away), and lies 1.2 Å off the site. At a charge of +3, it has 2 O at 1.47 Å and 1 Y at 2.36 Å, where O had 2 Ta at 1.94 to 2.34 Å and 2 Y at 2.34 to 2.45 Å (of which 1 Y is now 3.44 Å away and 2 Ta are now 2.19 to 2.91 Å away), and lies 1.1 Å off the site, and one O atom has moved 1.1 Å towards the defect's site.", "At a charge of +1 it or the atoms near it can rearrange, but the best such structure that was found misses being stable by 0.25 eV where it comes nearest: it has 1 O at 1.53 Å, 2 Ta at 2.08 to 2.35 Å and 2 Y at 2.40 to 2.46 Å, where O had 2 Ta at 1.94 to 2.34 Å and 2 Y at 2.34 to 2.45 Å, and lies 0.3 Å off the site, and one O atom has moved 0.9 Å towards the defect's site.", "At a charge of 0 the defect can capture an electron from the conduction-band bottom, which frees 3.82 eV. The atoms then move, by 3.0 amu^½ Å in mass-weighted distance, and give 1.21 eV to phonons, so the emission peaks at 2.61 eV. Of that relaxation, 0.38 eV is the correction for the cell's size, mostly for the ions' polarisation beyond it. The motion and its forces are only those within the cell. By the forces that set off that motion, the phonons' mean energy is 53 meV. That makes the band 0.60 eV wide at half its height in the cold, and 0.68 eV at 300 K. The classical barrier to capture and the Huang–Rhys factor are too sensitive to the small forces that were left on the initial structure to be given. Any error in HSE06's gap passes into these energies. Stiff modes rule the phonons' mean energy, so a Huang–Rhys factor made from it would be a lower bound. The electron is taken from its band's edge, though by this method it first traps itself in this crystal, by 0.62 eV, which would lower the zero-phonon line by as much. In our tests in GaN, this method's emission peaks were 0.15 to 0.9 eV too low.", "The closed shell at a charge of +1 came out unstable beside a stable open one, from whose structure it wasn't started. So a lower form or spin of it may have been missed, and its energy and levels aren't settled.", "These numbers aren't settled, and are only for information. With the Fermi level at the valence-band top, the formation energy came out at 0.94 eV at a charge of +1.", "N₂ and O₂ are taken as no richer than at 1000 K and 1 bar, and all else is at 0 K. With the Fermi level near enough to the valence-band top, or less than 1.34 eV below the conduction-band bottom, its energy is below zero, so it would form until it had pushed the Fermi level back.", "Another form of this crystal is 4 meV per atom lower, so this one may be unstable to a distortion that this supercell can't hold.", "With two or more holes, this defect may have a lower structure than the search found, since the atoms around it can then bond or move in more ways than were tried. So the values that this is likeliest to change aren't given, and the others are for the structures that were found."]}, "run_times": {"this_property": ["Our DFT code, r²SCAN single point, 7 runs: from 6 s (60 atoms, 1 k-point) to 34 s (60 atoms, 1 k-point, spin-polarised, charged cell) on 4 vCPUs, summing to 2.2 min.", "Our DFT code, HSE06 single point with band energies (12 atoms, 45 k-points, bands at 4 k-points): 39 s on 16 vCPUs (AMD EPYC).", "Our DFT code, r²SCAN single point with band energies (12 atoms, 147 k-points, bands at 4 k-points): 11 s on 4 vCPUs (AMD EPYC).", "Our DFT code, r²SCAN DFPT Γ-point phonons, permittivity and Born charges with their ground state (12 atoms, 75 k-points, further k-points of its own for the field's response): 18 s on 16 vCPUs (AMD EPYC).", "pydefect, finite-size charge corrections, 18 runs: 2 to 3 s each on 4 vCPUs (AMD EPYC), summing to 43 s.", "Its runs, timed or not, include those on the perfect crystal, and any on an element, but not those behind its hull of competing phases."]}}